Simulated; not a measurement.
{"layers_of": "acac", "formula": "C5H7O2", "series": "Only the coverage changes.", "abbreviations": {"acac": "acetylacetonate, C5H7O2"}, "face": "Mo(110)", "about": "Part of a network of reactions for the thermal atomic layer deposition of Mo on itself. The slab was cut from the crystal at rev-vdW-DF2's lattice (a = 3.149 Å), and is 6.7 Å thick, with its lowest 50% of atoms held. In rev-vdW-DF2's tests of this slab with Cl, CO and an adatom, a finer k-mesh than the energies' moved an energy of adsorption by up to 0.03 eV (1.5%), a wider cell (where the site was the same) by 0.02 eV (0.8%), and more held layers by 0.02 eV (0.9%), where the percentages are of those energies' mean size. ", "method": "Plane-wave PAW DFT in our DFT code. rev-vdW-DF2 made the structures and vibrations, from starts that learned potentials proposed, and r²SCAN+rVV10, optB88-vdW and RPBE are single points on those structures. optB88-vdW is close kin to rev-vdW-DF2, so their agreement shows little. RPBE has no dispersion, so it binds large fragments too weakly, to the slab and to each other. A star marks what is adsorbed. Energies are electronic, with no zero-point energy unless they say so. PET-MAD ran with D3 dispersion. The slab is Mo100, with its lowest 50 atoms held, in a cell of 1.75 nm² by 27.5 Å, with a dipole correction. Its k-mesh is 2×2 shifted for structures and 3×3 for energies, which are extrapolated from a Gaussian smearing of 0.2 eV. Each energy had a search for lower electronic states. rev-vdW-DF2's also tested for a magnet, and the other methods have spin only where it found one. Each layer is the lowest that was found with every copy whole and touching the slab, and with no atom of the slab over about 1.8 Å from its site. It has to repeat with the cell, so an order that doesn't fit is missed. Copies may not come within bonding distance, of about 1.25 single bonds, except by metal, Si or B atoms, or as bare P. Nothing here tests a layer against breaking up, or against a compound of the film. The cell holds only a few copies, and some counts can't pack evenly in it. So where the binding jumps, and by how much, depends on the cell as well as on the ligand. ", "known_errors": ["Against 9 binding energies of H, O and small molecules on Ru, Rh and Ir, derived from measurements, the mean absolute error was 0.33 eV (29% of the mean size) in rev-vdW-DF2, 0.49 (43%) in r²SCAN+rVV10, 0.33 (29%) in optB88-vdW and 0.29 (25%) in RPBE. In rev-vdW-DF2, all of them were too strong. RPBE's error is mostly that of NH₃ and two alkanes, which it binds too weakly or not at all. In rev-vdW-DF2, 7 differences between them of over 0.2 eV (0.61 on average) were 25% off, and 100% had the right sign. So rev-vdW-DF2 missed our pass mark (0.2 eV and 25%, with differences under 50% off and 85% right in sign). Trends between faces are barely tested. No measured case had a halogen, a precursor or a large ligand, or was on Mo or a compound.", "Against the 7 densest layers seen in vacuum on Ru and Rh, the mean absolute error was 0.10 of a layer (17% of the mean size) in rev-vdW-DF2, 0.14 (23%) in r²SCAN+rVV10, 0.10 (17%) in optB88-vdW and 0.08 (14%) in RPBE. Ours end where one more molecule binds by under 30 kT, partly at assumed temperatures, and Cl's and Br's were 56% and 31% too dense in rev-vdW-DF2, though slow sticking may limit the measured ones. Against 2 measured falls of binding with coverage on Ru, the mean absolute error was 0.18 eV (41% of the mean size) in rev-vdW-DF2, 0.15 (34%) in r²SCAN+rVV10, 0.18 (40%) in optB88-vdW and 0.07 (16%) in RPBE. So rev-vdW-DF2 met our pass mark (20% in the layers, and 0.2 eV and 50% in the falls). No measured case was of a large ligand, or on Mo or a compound.", "For 42 random fragments and faces, a search twice as long from another seed differed by 0.010 eV a copy on average over 216 counts (4% of their mean change with coverage), and 0.24 at worst, where no atom of the slab had moved by over 0.8 Å. Where one had, it was 0.037 eV a copy on average over 69 counts (11% of their mean change with coverage), and 0.23 at worst.", "In 54 random cases with no spin in the narrower cells, VASP's r²SCAN+rVV10 gave the changes in a copy's mean energy with coverage within 0.011 eV of this program's on average (2.4% of their mean size), and 0.05 eV at worst."], "search": "At each count the learned potential PET-MAD began 80 to 96 relaxations, of ordered and random arrangements and of changes to the lowest. Another learned potential also ranked the lowest, with short anneals. DFT relaxed up to 5 of each count, and a lower one may exist.", "reaction": "5 CH4(g) + 2 H2O(g) → acac* + 8.5 H2(g)", "how_to_read": "A further copy's energy is the mean for those added since the row before. Structures have z from the clean slab's highest atom, and leave out H. Distances between copies leave out H.", "clean_face_in_rev-vdW-DF2": {"sides_Å": [[13.63, 0.0], [-4.54, 12.85]], "repeats_of_its_smallest_cell": 25, "work_function_eV": 4.84, "highest_atoms_Å": "Mo 0.00 0.00 -2.14; Mo -0.91 2.57 -2.14; Mo -1.82 5.14 -2.14; Mo -2.73 7.71 -2.14; Mo -3.64 10.28 -2.14; Mo 2.73 0.00 -2.14; Mo 1.82 2.57 -2.14; Mo 0.91 5.14 -2.14; Mo 0.00 7.71 -2.14; Mo -0.91 10.28 -2.14; Mo 5.45 0.00 -2.14; Mo 4.54 2.57 -2.14; Mo 3.64 5.14 -2.14; Mo 2.73 7.71 -2.14; Mo 1.82 10.28 -2.14; Mo 8.18 0.00 -2.14; Mo 7.27 2.57 -2.14; Mo 6.36 5.14 -2.14; Mo 5.45 7.71 -2.14; Mo 4.54 10.28 -2.14; Mo 10.91 0.00 -2.14; Mo 10.00 2.57 -2.14; Mo 9.09 5.14 -2.14; Mo 8.18 7.71 -2.14; Mo 7.27 10.28 -2.14; Mo 0.91 1.29 0.00; Mo 0.00 3.86 0.00; Mo -0.91 6.43 0.00; Mo -1.82 9.00 0.00; Mo -2.73 11.57 0.00; Mo 3.64 1.29 0.00; Mo 2.73 3.86 0.00; Mo 1.82 6.43 0.00; Mo 0.91 9.00 0.00; Mo 0.00 11.57 0.00; Mo 6.36 1.29 0.00; Mo 5.45 3.86 0.00; Mo 4.54 6.43 0.00; Mo 3.64 9.00 0.00; Mo 2.73 11.57 0.00; Mo 9.09 1.29 0.00; Mo 8.18 3.86 0.00; Mo 7.27 6.43 0.00; Mo 6.36 9.00 0.00; Mo 5.45 11.57 0.00; Mo 11.82 1.29 0.00; Mo 10.91 3.86 0.00; Mo 10.00 6.43 0.00; Mo 9.09 9.00 0.00; Mo 8.18 11.57 0.00"}, "layers": [{"copies": 1, "per_nm²": 0.6, "each_further_copy_eV": {"rev-vdW-DF2": 2.17, "r²SCAN+rVV10": 2.59, "optB88-vdW": 2.05, "RPBE": 4.79, "range": "2.74 eV, 94% of their mean size (0.54 eV without RPBE)", "signs": "agree"}, "in_rev-vdW-DF2": {"copies_by_their_bonds": {"C to 1 Mo (×2); C to 2 Mo; O to 2 Mo (×2)": 1}, "bonds_to_the_slab_Å": {"C–Mo": "2.23 to 2.65", "O–Mo": "2.09 to 2.17"}, "mean_bader_charge_e": -1.59, "work_function_eV": 4.44, "largest_move_of_a_slab_atom_Å": 0.18, "structure_Å": "C 9.23 -0.01 3.08; C 8.45 0.83 2.10; O 7.25 0.21 1.67; C 8.48 2.27 2.23; C 7.42 3.26 2.11; C 7.26 4.26 3.24; O 6.19 2.77 1.63"}}, {"copies": 2, "per_nm²": 1.1, "each_further_copy_eV": {"rev-vdW-DF2": 2.1, "r²SCAN+rVV10": 2.5, "optB88-vdW": 1.96, "RPBE": 4.81, "range": "2.85 eV, 100% of their mean size (0.54 eV without RPBE)", "signs": "agree"}, "mean_of_all_copies_eV": {"rev-vdW-DF2": 2.13, "r²SCAN+rVV10": 2.54, "optB88-vdW": 2.01, "RPBE": 4.8}, "in_rev-vdW-DF2": {"copies_by_their_bonds": {"C to 1 Mo (×2); C to 2 Mo; O to 2 Mo (×2)": 2}, "bonds_to_the_slab_Å": {"C–Mo": "2.22 to 2.68", "O–Mo": "2.10 to 2.19"}, "to_the_nearest_other_copy_Å": "3.23", "mean_bader_charge_e": -1.62, "work_function_eV": 4.14, "largest_move_of_a_slab_atom_Å": 0.17, "structure_Å": "C 9.27 -0.09 3.02; C 8.47 0.78 2.09; O 7.26 0.19 1.67; C 8.53 2.21 2.21; C 7.50 3.24 2.11; C 7.36 4.21 3.26; O 6.25 2.78 1.62; C 1.02 -0.02 3.08; C 0.25 0.82 2.09; O -0.97 0.21 1.69; C 0.31 2.26 2.21; C -0.74 3.28 2.11; C -0.89 4.25 3.25; O -1.98 2.79 1.62"}}, {"copies": 3, "per_nm²": 1.7, "each_further_copy_eV": {"rev-vdW-DF2": 2.17, "r²SCAN+rVV10": 2.58, "optB88-vdW": 2.02, "RPBE": 4.95, "range": "2.93 eV, 100% of their mean size (0.56 eV without RPBE)", "signs": "agree"}, "mean_of_all_copies_eV": {"rev-vdW-DF2": 2.14, "r²SCAN+rVV10": 2.55, "optB88-vdW": 2.01, "RPBE": 4.85}, "in_rev-vdW-DF2": {"copies_by_their_bonds": {"C to 1 Mo (×2); C to 2 Mo; O to 2 Mo (×2)": 2, "C to 1 Mo (×3); O to 2 Mo; O to 3 Mo": 1}, "bonds_to_the_slab_Å": {"C–Mo": "2.20 to 2.66", "O–Mo": "2.10 to 2.46"}, "to_the_nearest_other_copy_Å": "3.19 to 3.36", "mean_bader_charge_e": -1.64, "work_function_eV": 3.88, "largest_move_of_a_slab_atom_Å": 0.17, "structure_Å": "C -2.17 6.07 3.08; C -1.13 5.62 2.08; O -1.29 4.27 1.70; C 0.22 6.16 2.21; C 1.53 5.52 2.10; C 2.50 5.70 3.24; O 1.48 4.17 1.63; C 9.18 -0.17 3.07; C 8.46 0.74 2.10; O 7.21 0.21 1.70; C 8.59 2.17 2.26; C 7.61 3.24 2.18; C 7.40 4.18 3.34; O 6.41 2.86 1.52; C 4.26 0.62 3.26; C 3.31 0.42 2.10; O 3.27 -0.91 1.62; C 2.01 1.07 2.19; C 0.67 0.54 2.08; C -0.39 1.02 3.04; O 0.50 -0.80 1.67"}}, {"copies": 4, "per_nm²": 2.3, "each_further_copy_eV": {"rev-vdW-DF2": 2.36, "r²SCAN+rVV10": 2.77, "optB88-vdW": 2.29, "RPBE": 5.32, "range": "3.03 eV, 95% of their mean size (0.48 eV without RPBE)", "signs": "agree"}, "mean_of_all_copies_eV": {"rev-vdW-DF2": 2.2, "r²SCAN+rVV10": 2.61, "optB88-vdW": 2.08, "RPBE": 4.97}, "in_rev-vdW-DF2": {"copies_by_their_bonds": {"C to 1 Mo (×2); C to 2 Mo; O to 2 Mo (×2)": 3, "C to 2 Mo (×3); O to 2 Mo; O to 3 Mo": 1}, "bonds_to_the_slab_Å": {"C–Mo": "2.21 to 2.63", "O–Mo": "2.09 to 2.27"}, "to_the_nearest_other_copy_Å": "3.07 to 3.29", "mean_bader_charge_e": -1.73, "work_function_eV": 3.74, "largest_move_of_a_slab_atom_Å": 0.21, "structure_Å": "C 7.18 11.89 3.24; C 7.31 10.94 2.08; O 6.05 10.43 1.65; C 8.39 9.97 2.12; C 8.37 8.51 2.04; C 9.16 7.73 3.05; O 7.15 7.87 1.69; C 3.58 6.90 3.19; C 3.70 5.87 2.09; O 2.45 5.32 1.69; C 4.78 4.90 2.19; C 4.76 3.45 2.10; C 5.53 2.65 3.13; O 3.57 2.80 1.71; C 2.08 11.56 3.22; C 1.51 10.94 1.97; O 2.39 9.91 1.45; C 0.15 10.36 1.89; C -1.09 11.11 2.05; C -1.37 12.03 3.21; O -2.22 10.34 1.72; C 9.72 3.46 3.16; C 10.71 3.07 2.10; O 10.52 1.74 1.65; C 12.07 3.58 2.17; C 13.35 2.88 2.09; C 14.30 3.05 3.26; O 13.27 1.53 1.65"}}, {"copies": 5, "per_nm²": 2.9, "each_further_copy_eV": {"rev-vdW-DF2": 2.69, "r²SCAN+rVV10": 3.04, "optB88-vdW": 2.75, "RPBE": 5.77, "range": "3.08 eV, 86% of their mean size (0.35 eV without RPBE)", "signs": "agree"}, "mean_of_all_copies_eV": {"rev-vdW-DF2": 2.3, "r²SCAN+rVV10": 2.69, "optB88-vdW": 2.21, "RPBE": 5.13}, "in_rev-vdW-DF2": {"copies_by_their_bonds": {"C to 2 Mo (×3); O to 2 Mo (×2)": 5}, "bonds_to_the_slab_Å": {"C–Mo": "2.20 to 2.65", "O–Mo": "2.11 to 2.25"}, "to_the_nearest_other_copy_Å": "3.04 to 3.05", "mean_bader_charge_e": -1.73, "work_function_eV": 3.62, "largest_move_of_a_slab_atom_Å": 0.23, "structure_Å": "C 1.17 -0.58 3.23; C 1.93 0.02 2.06; O 3.00 -0.82 1.73; C 2.17 1.46 1.89; C 1.13 2.48 2.13; C 0.24 2.47 3.36; O 1.53 3.78 1.79; C 5.72 9.71 3.23; C 6.47 10.30 2.06; O 7.55 9.46 1.73; C 6.72 11.74 1.89; C 5.68 12.76 2.13; C 4.79 12.76 3.36; O 6.08 14.07 1.79; C 1.17 7.14 3.23; C 1.92 7.73 2.05; O 3.00 6.90 1.73; C 2.17 9.17 1.89; C 1.13 10.19 2.13; C 0.25 10.19 3.36; O 1.54 11.50 1.79; C 10.25 4.57 3.22; C 11.01 5.16 2.05; O 12.09 4.33 1.73; C 11.26 6.60 1.89; C 10.22 7.63 2.13; C 9.34 7.62 3.36; O 10.63 8.93 1.79; C 5.72 1.99 3.23; C 6.47 2.59 2.06; O 7.54 1.76 1.73; C 6.72 4.03 1.89; C 5.68 5.05 2.13; C 4.79 5.04 3.36; O 6.08 6.35 1.79"}}, {"copies": 6, "per_nm²": 3.4, "each_further_copy_eV": {"rev-vdW-DF2": 6.02, "r²SCAN+rVV10": 6.3, "optB88-vdW": 5.6, "RPBE": 9.71, "range": "4.11 eV, 60% of their mean size (0.70 eV without RPBE)", "signs": "agree"}, "mean_of_all_copies_eV": {"rev-vdW-DF2": 2.92, "r²SCAN+rVV10": 3.3, "optB88-vdW": 2.78, "RPBE": 5.89}, "in_rev-vdW-DF2": {"copies_by_their_bonds": {"C to 1 Mo; C to 2 Mo (×2); O to 2 Mo; O to 3 Mo": 1, "O to 2 Mo (×2)": 1, "C to 1 Mo; C to 2 Mo; C to 3 Mo; O to 2 Mo; O to 3 Mo": 1, "C to 1 Mo (×2); C to 2 Mo; O to 3 Mo (×2)": 1, "C to 1 Mo; C to 2 Mo (×2); H to 1 Mo; O to 2 Mo (×2)": 1, "C to 1 Mo (×2); C to 3 Mo; O to 3 Mo (×2)": 1}, "bonds_to_the_slab_Å": {"C–Mo": "2.13 to 2.67", "H–Mo": "2.07", "O–Mo": "2.08 to 2.48"}, "to_the_nearest_other_copy_Å": "2.60 to 2.92", "mean_bader_charge_e": -1.65, "work_function_eV": 3.06, "largest_move_of_a_slab_atom_Å": 0.35, "structure_Å": "C 7.92 3.45 3.64; C 7.32 3.94 2.36; O 6.52 3.10 1.68; C 7.30 5.36 2.07; C 5.99 6.09 1.93; C 5.71 7.08 3.04; O 4.91 5.22 1.73; C 6.02 0.83 3.89; C 4.89 1.32 3.05; O 4.94 1.03 1.78; C 3.78 1.93 3.63; C 2.51 2.05 3.05; C 1.37 2.55 3.88; O 2.24 1.64 1.84; C 4.01 11.03 3.27; C 3.70 10.48 1.89; O 4.94 9.78 1.39; C 2.60 9.41 1.93; C 1.23 9.95 2.13; C 0.57 9.74 3.48; O 1.19 11.31 1.73; C 2.46 5.72 3.41; C 1.66 5.72 2.14; O 1.55 4.47 1.49; C 0.42 6.50 2.11; C -0.96 6.03 2.12; C -1.86 6.37 3.27; O -1.15 4.77 1.51; C 11.49 2.92 3.39; C 10.79 2.55 2.10; O 9.86 3.54 1.79; C 10.44 1.15 1.84; C 11.47 0.15 2.15; C 12.14 0.04 3.52; O 11.21 -1.14 1.69; C -4.76 8.64 3.49; C -4.26 9.08 2.15; O -3.31 8.23 1.55; C -4.00 10.52 1.91; C -2.70 11.19 2.12; C -2.35 11.79 3.45; O -1.61 10.54 1.49"}}, {"copies": 7, "per_nm²": 4.0, "each_further_copy_eV": {"rev-vdW-DF2": 6.62, "r²SCAN+rVV10": 7.04, "optB88-vdW": 6.08, "RPBE": 10.41, "range": "4.33 eV, 57% of their mean size (0.96 eV without RPBE)", "signs": "agree"}, "mean_of_all_copies_eV": {"rev-vdW-DF2": 3.45, "r²SCAN+rVV10": 3.83, "optB88-vdW": 3.25, "RPBE": 6.54}, "in_rev-vdW-DF2": {"copies_by_their_bonds": {"O to 2 Mo (×2)": 2, "C to 1 Mo; C to 2 Mo; C to 3 Mo; O to 2 Mo; O to 3 Mo": 1, "C to 1 Mo (×2); O to 2 Mo; O to 3 Mo": 1, "C to 1 Mo; O to 1 Mo; O to 2 Mo": 1, "C to 1 Mo (×2); C to 2 Mo; O to 2 Mo; O to 3 Mo": 1, "C to 2 Mo (×2); C to 3 Mo; O to 2 Mo; O to 3 Mo": 1}, "bonds_to_the_slab_Å": {"C–Mo": "2.13 to 2.69", "O–Mo": "2.01 to 2.50"}, "to_the_nearest_other_copy_Å": "2.61 to 2.86", "mean_bader_charge_e": -1.51, "work_function_eV": 2.99, "largest_move_of_a_slab_atom_Å": 0.24, "structure_Å": "C 2.73 2.15 3.35; C 2.26 2.09 1.91; O 2.08 0.72 1.49; C 0.90 2.76 1.75; C 0.81 4.21 2.02; C 0.33 4.65 3.37; O 2.01 4.86 1.65; C 9.97 9.90 4.06; C 9.40 10.92 3.11; O 9.16 10.58 1.86; C 9.13 12.18 3.63; C 8.38 13.19 3.04; C 7.92 14.34 3.90; O 7.99 13.12 1.79; C 3.44 10.12 3.67; C 2.56 10.42 2.49; O 2.27 9.31 1.79; C 1.92 11.65 2.38; C 0.50 11.89 2.07; C -0.46 11.81 3.24; O 0.40 13.21 1.42; C 3.14 6.83 3.15; C 4.43 6.73 2.38; O 4.79 7.90 1.63; C 5.43 6.21 3.30; C 6.79 6.24 3.19; C 7.62 6.09 4.45; O 7.41 6.55 2.07; C 0.29 8.55 3.61; C -0.18 8.42 2.16; O 0.30 7.22 1.51; C -1.61 8.56 1.92; C -2.47 7.35 1.99; C -2.37 6.57 3.28; O -3.83 7.67 1.71; C 4.85 13.50 4.28; C 5.38 12.54 3.25; O 5.03 12.63 1.99; C 6.14 11.47 3.73; C 6.50 10.34 3.01; C 6.98 9.14 3.70; O 6.31 10.27 1.72; C 9.24 3.82 3.02; C 9.07 2.97 1.76; O 10.40 2.35 1.45; C 7.90 1.97 1.86; C 6.62 2.73 1.97; C 5.90 2.61 3.29; O 6.77 4.07 1.61"}}, {"copies": 8, "per_nm²": 4.6, "each_further_copy_eV": {"rev-vdW-DF2": 7.59, "r²SCAN+rVV10": 8.29, "optB88-vdW": 7.38, "RPBE": 9.74, "range": "2.36 eV, 29% of their mean size (0.91 eV without RPBE)", "signs": "agree"}, "mean_of_all_copies_eV": {"rev-vdW-DF2": 3.96, "r²SCAN+rVV10": 4.39, "optB88-vdW": 3.77, "RPBE": 6.94}, "in_rev-vdW-DF2": {"copies_by_their_bonds": {"O to 1 Mo": 1, "C to 1 Mo; C to 2 Mo; H to 1 Mo; O to 1 Mo; O to 3 Mo": 1, "C to 1 Mo (×2); O to 1 Mo; O to 2 Mo": 1, "O to 2 Mo": 1, "C to 1 Mo (×2); C to 2 Mo; O to 2 Mo (×2)": 1, "C to 1 Mo; C to 2 Mo (×2); O to 2 Mo (×2)": 1, "C to 1 Mo (×2); C to 3 Mo; O to 3 Mo (×2)": 1, "O to 2 Mo (×2)": 1}, "bonds_to_the_slab_Å": {"C–Mo": "2.12 to 2.56", "H–Mo": "1.95", "O–Mo": "2.07 to 2.41"}, "to_the_nearest_other_copy_Å": "2.48 to 2.80", "mean_bader_charge_e": -1.29, "work_function_eV": 3.47, "largest_move_of_a_slab_atom_Å": 0.36, "structure_Å": "C 11.89 3.01 4.16; C 11.84 1.55 3.74; O 11.76 1.25 2.48; C 11.82 0.66 4.82; C 11.34 -0.68 4.87; C 11.43 -1.39 6.21; O 10.75 -1.26 3.92; C 4.86 5.23 4.12; C 4.83 4.76 2.70; O 5.80 4.12 2.18; C 3.68 4.88 1.84; C 2.35 5.48 2.13; C 1.87 5.58 3.55; O 1.47 4.66 1.35; C 7.26 8.09 3.35; C 6.43 8.15 2.09; O 5.89 6.89 1.77; C 5.53 9.38 2.07; C 4.37 8.99 2.83; C 4.40 8.97 4.33; O 3.38 8.48 2.23; C 10.30 10.54 6.02; C 9.97 11.70 5.09; O 10.16 12.85 5.53; C 9.42 11.52 3.76; C 9.41 10.37 3.01; C 10.08 9.10 3.42; O 8.81 10.35 1.80; C -0.96 11.73 3.31; C -0.93 11.03 1.98; O -2.16 10.52 1.59; C 0.21 10.10 1.79; C 0.11 8.64 2.07; C 0.49 8.32 3.49; O -1.09 8.06 1.68; C 8.19 4.78 3.46; C 8.76 4.96 2.07; O 8.70 6.33 1.67; C 10.12 4.44 1.80; C 11.22 5.49 1.95; C 11.17 6.18 3.31; O 12.57 5.05 1.74; C 7.29 -1.43 3.55; C 7.41 -1.00 2.11; O 6.26 -0.38 1.55; C 8.65 -0.27 1.73; C 8.76 1.17 2.10; C 9.03 1.44 3.53; O 7.79 2.03 1.49; C 5.79 1.92 4.05; C 4.62 1.86 3.14; O 4.81 1.60 1.88; C 3.35 2.09 3.65; C 2.17 1.92 2.95; C 0.89 2.29 3.55; O 2.12 1.39 1.75"}}], "denser_layers": "The search stopped once further copies bound over 3.5 eV more weakly than a lone one on PET-MAD. Beyond 5 in the cell further copies bind over 3.5 eV more weakly than a lone one in rev-vdW-DF2, so those rows are forced packings. A real layer may saturate well before that.", "whether_the_methods_agree_on_further_copies": {"margin_eV": 0.05, "on_each_member's_sign": {"agree": 8, "disagree": 0}, "on_each_pair's_order": {"agree": 24, "disagree": 1, "too_close_to_tell": 3}}, "run_times": ["a search for a fragment's layers with the learned potential PET-MAD (212 atoms): 4,289 s on 16 vCPUs (AMD EPYC).", "anneals by molecular dynamics, and relaxations with a learned potential, and not DFT, 8 runs (114 to 212 atoms): 122 to 253 s each on one shared H100.", "relaxations with a learned potential, and not DFT, 8 runs (114 to 212 atoms): 1 to 4 s each on one shared H100.", "rev-vdW-DF2 relaxation of a slab in our DFT code, 34 runs (100 to 212 atoms): 112 to 1,598 s each on 16 vCPUs (AMD EPYC).", "a run of our DFT code that needed more memory, 7 runs (114 to 198 atoms): 266 to 410 s each on 16 vCPUs (AMD EPYC).", "rev-vdW-DF2 single point on a slab in our DFT code, with a search for lower electronic states, 8 runs (114 to 212 atoms): 346 to 519 s each on 32 vCPUs (AMD EPYC).", "r²SCAN+rVV10 single point on a slab in our DFT code, with a search for lower electronic states, 8 runs (100 to 198 atoms): 342 to 628 s each on 16 vCPUs (AMD EPYC).", "optB88-vdW single point on a slab in our DFT code, with a search for lower electronic states, 8 runs (100 to 198 atoms): 82 to 235 s each on 16 vCPUs (AMD EPYC).", "RPBE single point on a slab in our DFT code, with a search for lower electronic states, 8 runs (100 to 198 atoms): 78 to 195 s each on 16 vCPUs (AMD EPYC).", "rev-vdW-DF2 single point on a slab in our DFT code, with a search for lower electronic states, 2 runs (100 atoms): 46 to 698 s each on 16 vCPUs (AMD EPYC).", "r²SCAN+rVV10 single point on a slab in our DFT code, with a search for lower electronic states (212 atoms): 338 s on 32 vCPUs (AMD EPYC).", "optB88-vdW single point on a slab in our DFT code, with a search for lower electronic states (212 atoms): 149 s on 32 vCPUs (AMD EPYC).", "RPBE single point on a slab in our DFT code, with a search for lower electronic states (212 atoms): 94 s on 32 vCPUs (AMD EPYC)."]}